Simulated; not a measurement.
{"formula": "Na2Pb3NpS6", "space_group": "C2/m", "property": "refractive index and optical absorption", "method": {"name": "r²SCAN+rVV10 by independent particles, moved to HSE06's gap, without excitons, local fields, phonons or spin–orbit coupling", "program": "dft", "known_error": "We have no test on magnets, and in our tests on 54 other crystals with direct gaps over 1.2 eV, it missed the refractive index measured below the gap by 3% on average."}, "notes": ["In a magnet one shift for all transitions is crude, and those within an ion's own shell, which colour many such crystals, are missing. With Pb and Np, spin–orbit coupling could lower the edge by anything from almost nothing to about 1.2 eV, and no value from this spectrum is corrected for that. If p, d or f levels of Pb and Np form a band edge, spin–orbit coupling mixes them, which can brighten a weak or forbidden transition, though not one that parity forbids. r²SCAN+rVV10 misplaces the f levels of Np, so the transitions from or to them are unreliable.", "Spin–orbit coupling, which is left out, splits a partly filled f shell, and may change the gap and this spectrum markedly.", "The onsets share the error of HSE06's gap. We have no test on such magnets, and in our tests on four magnetic dioxides of actinides HSE06 missed the measured gap by 0.3 eV on average.", "The remaining notes are on the crystal's structure and ground state.", "A partly filled 5f shell has several states in r²SCAN, and a calculation can end in one that is up to 0.1 eV per atom above the lowest, with another gap and another ranking of the magnetic orders.", "The ground state's moments on neptunium are the spins alone, without the orbital moments that spin–orbit coupling brings. The real moments on neptunium, and their order, may be quite different, or they may vanish.", "r²SCAN puts the filled 5f levels of neptunium too high and the empty ones too low, so the real gap may be much wider than r²SCAN's.", "r²SCAN+rVV10 can choose the wrong magnetic order, or give one to a crystal that really has none."], "values": {"refractive_index_at_long_wavelengths": 2.68, "electronic_permittivity": 7.18, "refractive_index_at_589_nm": 2.95, "refractive_index_at_589_nm_by_polarisation": {"at 12° from a": 2.86, "along b": 2.91, "at 31° from c": 3.07}, "birefringence_at_long_wavelengths": 0.141, "birefringence_at_589_nm": 0.212, "abbe_number": null, "onset_of_direct_absorption_at_1_per_μm_eV": 2.29, "onset_above_band_gap_eV": 0.21, "onset_of_direct_absorption_at_10_per_μm_eV": 3.12, "direct_absorption_at_589_nm_per_μm": 0, "efficiency_of_an_ideal_solar_cell_0.5_μm_thick_by_direct_absorption_percent": 14.7}, "structure": {"cell": {"a": 7.096, "b": 12.208, "c": 7.159, "beta": 108.64}, "sites": [["Na", "4g", 0, 0.1669, 0], ["Pb", "2c", 0, 0, 0.5], ["Pb", "4h", 0, 0.333, 0.5], ["Np", "2b", 0, 0.5, 0], ["S", "4i", 0.2693, 0, 0.2457], ["S", "8j", 0.2329, 0.3449, 0.2275]], "relaxed_in": "r²SCAN+rVV10", "starting_structure": "a calculated one from the Alexandria database"}, "ground_state": {"method": "r²SCAN+rVV10", "program": "dft", "energy_above_hull_meV_per_atom": 6, "magnetic_order": "antiferromagnetic"}, "notes_on_the_results": {"notes": ["Every transition is moved up by 0.84 eV, which makes the least direct gap 2.25 eV, as in HSE06. The band gap in HSE06 is 2.08 eV, and without phonons nothing is absorbed between the two.", "The transition across r²SCAN+rVV10's least direct gap is forbidden or nearly so: its Kane energy 2|p|²/m is under 0.01 eV. The first transition at that point whose mean Kane energy is 1 eV or more lies 1.81 eV higher.", "The polarisations' onsets lie close together: their spread, from where one reaches 1 per μm to where all do, is 0.02 eV.", "Up to 9 eV, the mean ε₂, smoothed by 0.1 eV, has a peak of 16 at 5.5 eV.", "The mean index rises by 0.0884 from 656 to 486 nm, for an Abbe number of 22.0, which doesn't count, since the crystal absorbs at or near those wavelengths.", "Sunlight (AM1.5G) offers 12.9 mA/cm² above the band gap of 2.08 eV, of which a film 500 nm thick on a mirror, with no reflection at its front, absorbs 9.0 by direct transitions. With only the radiative loss of a perfect absorber with that gap, a film's efficiency would be 14.7%."]}, "run_times": {"this_property": ["HSE06 single point with band energies (24 atoms, 12 k-points, bands at 4 k-points, spin-polarised): 12 min on 16 vCPUs (Intel Xeon).", "HSE06 single point with band energies (24 atoms, 12 k-points, bands at 4 k-points, spin-polarised): 8.6 min on 32 vCPUs (Intel Xeon).", "PBEsol+U single point, 2 runs (24 atoms, 4 k-points, spin-polarised): 19 to 42 s each on 4 vCPUs (Intel Xeon).", "PBEsol+U search for the lowest filling of the orbitals (24 atoms, 4 k-points, spin-polarised, light settings): 5.1 min on 4 vCPUs (Intel Xeon).", "r²SCAN+rVV10 single point with independent-particle optics, 2 runs (24 atoms, 80 k-points, spin-polarised): 2.3 min (1 k-point for the optics, 60 empty bands) and 89 min (132 empty bands, k·p interpolation between the k-points) on 16 vCPUs (Intel Xeon).", "Together these used 33 vCPU-hours."]}}